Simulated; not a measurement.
{"formula": "SrGeS2", "space_group": "Pmc2_1", "property": "effective masses", "method": {"name": "r²SCAN without spin–orbit coupling or phonons, as the bare bands' conductivity masses, averaged over each edge's carriers at 300 K", "program": "The DFT code and BoltzTraP2 26.3.1", "known_error": "In our tests against HSE06 with spin–orbit coupling, r²SCAN's mean masses were 8% off for the electrons of 12 semiconductors and 13% off for the holes of nine, which were mostly too light."}, "notes": ["A carrier's mass is the harmonic mean over directions.", "The distance to the next band is the least at one k-point, among the states within 0.1 eV of the edge.", "Coordinates of k are in the reciprocal axes of the conventional cell."], "values": {"electron_mass_mₑ": 0.41, "electron_masses_by_direction_mₑ": {"along b": 0.3, "along a": 0.5, "along c": 0.52}, "electron_density_of_states_mass_mₑ": 0.47, "effective_density_of_conduction_states_at_300_K_per_cm3": 8e+18, "conduction_bottom_at": "zone-boundary point k = (0, 0.5, 0)", "distance_to_the_next_conduction_band_eV": 0.43, "hole_mass_mₑ": 0.66, "hole_masses_by_direction_mₑ": {"along a": 0.44, "along b": 0.75, "along c": 1.0}, "hole_density_of_states_mass_mₑ": 1.1, "effective_density_of_valence_states_at_300_K_per_cm3": 3e+19, "valence_top_at": "near k = (0.08, 0.5, 0)", "distance_to_the_next_valence_band_eV": 0.01}, "structure": {"cell": {"a": 4.06, "b": 4.169, "c": 11.109}, "sites": [["Sr", "2a", 0, 0.1999, 0], ["Ge", "2b", 0.5, 0.3764, 0.2337], ["S", "2a", 0, 0.2718, 0.7201], ["S", "2b", 0.5, 0.3023, 0.4368]], "relaxed_in": "r²SCAN", "starting_structure": "a calculated one from the Open Quantum Materials Database"}, "ground_state": {"method": "r²SCAN", "program": "dft", "energy_above_hull_meV_per_atom": 68, "magnetic_order": "none"}, "notes_on_the_results": {"notes": ["The remaining notes are on the crystal's structure and ground state.", "At its size, the gap in r²SCAN is typically 20 to 40% too narrow, by our tests, and can be under half the real one."]}, "run_times": {"this_property": ["r²SCAN single point with band energies, 2 runs (8 atoms, 50 k-points): 7 s (bands at 1 k-point) and 15 s (bands at 64 k-points) on 4 vCPUs (AMD EPYC).", "r²SCAN single point with band energies, 5 runs (8 atoms, 50 k-points): from 11 s (bands at 202 k-points) to 13 s (bands at 247 k-points) on 16 vCPUs (AMD EPYC), summing to 59 s.", "BoltzTraP2, band interpolation and Boltzmann transport (8 atoms, 4 bands, 741 irreducible k-points): 26 s on 4 vCPUs (AMD EPYC).", "Together these used 19 vCPU-minutes."]}}